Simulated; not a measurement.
{"step": "W(CO)4* → W(CO)3* + CO*", "face": "tetragonal WSi₂(112)", "about": "Part of a network of reactions for the thermal atomic layer deposition of WSi2 on itself. The slab was cut from the crystal at rev-vdW-DF2's lattice (a = 3.226, c = 7.858 Å), and is 8.4 Å thick, with its lowest 57% of atoms held and Si outermost. In rev-vdW-DF2 it had the lowest surface energy of 19 endings of 9 low-index faces that aren't polar, each in its smallest cell, at chemical potentials midway between those of the film's equilibria with its two neighbouring solids. In rev-vdW-DF2's tests of this slab with Cl, CO and an adatom, a finer k-mesh than the energies' moved an energy of adsorption by up to 0.005 eV (0.3%), a wider cell (where the site was the same) by 0.04 eV (2.4%), and more held layers by 0.09 eV (5.5%), where the percentages are of those energies' mean size. Its outer atoms shift off their symmetric places, in patterns that lie within 0.02 eV a cell of one another. The film is taken to be this form of the crystal, though it may grow in another, or be amorphous.", "method": "Plane-wave PAW DFT in our DFT code. rev-vdW-DF2 made the structures and vibrations, from starts that learned potentials proposed, and r²SCAN+rVV10, optB88-vdW and RPBE are single points on those structures. optB88-vdW is close kin to rev-vdW-DF2, so their agreement shows little, and RPBE has no dispersion, so it binds large fragments too weakly. A star marks what is adsorbed. Each fragment is alone in its cell on a clean face, where a film that grows is crowded and rough. Energies are electronic, with no zero-point energy unless they say so. The slab is W24Si60, with its lowest 48 atoms held, in a cell of 1.24 nm² by 25 Å, with a dipole correction. Its k-mesh is 2×2 shifted for structures and 3×3 for energies, which are extrapolated from a Gaussian smearing of 0.2 eV. Each energy had a search for lower electronic states. rev-vdW-DF2's also tested for a magnet, and the other methods have spin only where it found one. Wavenumbers are with the slab held still, so by the reduced mass the stretch of a bond to one of its atoms is too low, by up to about half where that atom is much the lighter. Reactants and products are each at their lowest found, and apart, from runs that aren't among those timed here. Atoms count as bonded within 1.22 times the sum of their covalent radii plus 0.1 Å, and hollows of different stacking aren't told apart.", "search": "The learned potential PET-MAD began 18 scans and 40 guesses with the bonds half made, and refined the lowest, which it also tried at 24 other places. Another learned potential climbed from 32 copies of the lowest tops. A second search began from a low pose of W(CO)4* that DFT had relaxed, and DFT also tried pulling that apart. DFT tried 3 of the lowest paths, and a lower one may exist. Moves between sites and conformers are taken to be faster than the step. One calculator jumped between all these structures, which is the likely cause of any warning on its trajectory's energy.", "known_errors": ["Against 15 barriers of small molecules on Ru, Rh, Ir and NiAl, derived from measurements (three are those of functionals that match molecular beams, one of them RPBE), the mean absolute error was 0.41 eV (46% of the mean size) in rev-vdW-DF2, 0.50 (55%) in r²SCAN+rVV10, 0.35 (39%) in optB88-vdW and 0.16 (18%) in RPBE. On average rev-vdW-DF2 put the 7 from the gas 0.56 eV (77%) too low, the 5 splittings on the surface 0.29 eV (31%) too low and the 3 recombinations 0.28 eV (22%) too high. In rev-vdW-DF2, 29 differences between them of over 0.2 eV (0.87 on average) were 58% off, and 86% had the right sign. So rev-vdW-DF2 missed our pass mark (0.2 eV and 25%, with differences under 50% off and 85% right in sign). RPBE met it. Trends between faces are barely tested. No measured case had a halogen, a precursor or a large ligand, or was on Mo or a silicide.", "In all 26 whole reactions that were checked against tabulated enthalpies (of metal halides, carbonyls and RuO₄), all four methods put the way from the gaseous precursor to the film too far uphill, by a mean 1.6 to 1.9 eV a molecule (47% to 57% of the mean size). Their spread doesn't show this error, and how it's shared among the steps is unknown.", "A random 162 steps were searched again on PET-MAD alone, about three times as hard and from another seed. In rev-vdW-DF2 its top was over 0.1 eV lower (about 14% of a typical barrier) in 24, and that much higher in 11. Only 10 of the lower ones were converged saddles that lead to the products, and those were at most 0.5 eV lower.", "As a test of the program alone, VASP made r²SCAN+rVV10 single points on the same structures for 1099 steps of smaller fragments without spin. Its barriers differed from our DFT code's by a mean 0.004 eV (0.6% of their mean size), and by at most 0.03."], "outcome": "On the lowest proposed path DFT found no saddle, and its start relaxed straight to the products. The top is no stationary point: DFT relaxed it with its reacting coordinates held where PET-MAD's path was highest, and with springs on any other bond within the adsorbate that was about to part.", "top_above_the_reactants_eV": {"optB88-vdW": 0.24, "RPBE": 0.05}, "reaction_energy_eV": {"rev-vdW-DF2": -0.21, "r²SCAN+rVV10": -0.13, "optB88-vdW": -0.24, "RPBE": -0.45, "range": "0.32 eV, 124% of their mean size (0.11 eV without RPBE)", "signs": "agree"}, "rates": {"about": "By transition-state theory, at kT/h over the highest in free energy of the top and the two sides, with no tunnelling, diffusion or count of equivalent paths. Where two fragments meet, a constant is per site, and is to be multiplied by both coverages. The adsorbate's atoms vibrate harmonically on a rigid slab, with imaginary modes and those under 50 cm⁻¹ raised to that, which understates the entropy of what is loosely bound.", "°C": [200, 300, 400], "forward": {"rev-vdW-DF2_zero_point_change_to_the_top_eV": 0.0, "rev-vdW-DF2_prefactor_over_the_top_at_300_°C_per_s": "1.5e+13", "log10_rate_constant_per_s": {"rev-vdW-DF2": [10.1, 10.6, 11.1], "r²SCAN+rVV10": [10.0, 10.6, 11.0], "optB88-vdW": [10.5, 11.0, 11.4], "RPBE": [12.5, 12.7, 12.8], "range": [2.5, 2.1, 1.8], "range_without_RPBE": [0.5, 0.4, 0.4]}}, "backward": {"rev-vdW-DF2_zero_point_change_to_the_top_eV": -0.01, "rev-vdW-DF2_prefactor_over_the_top_at_300_°C_per_s": "1.4e+12", "log10_rate_constant_per_s": {"rev-vdW-DF2": [6.9, 7.8, 8.5], "r²SCAN+rVV10": [7.7, 8.5, 9.0], "optB88-vdW": [7.0, 7.9, 8.5], "RPBE": [6.8, 7.8, 8.4], "range": [0.9, 0.7, 0.6], "range_without_RPBE": [0.8, 0.7, 0.5]}}}, "in_rev-vdW-DF2": {"apart": {"W(CO)4*": "W to 5 Si and 1 W; C to 2 Si and 1 W; O to 1 Si", "W(CO)3*": "W to 5 Si and 2 W", "CO*": "C to 1 W"}, "along_the_path": {"top": {"eV_against_the_top_on_the_structures_mesh": 0.0, "parting_W1–C6_Å": 2.61, "bonded": "W to 5 Si and 1 W; C to 1 Si"}, "after": {"eV_against_the_top_on_the_structures_mesh": -0.5, "parting_W1–C6_Å": 4.19, "bonded": "W to 5 Si and 2 W; C to 2 Si"}}, "at_the_top": {"bonds_to_the_slab_Å": {"W1–Si(s)": [2.69, 2.71, 2.72, 2.78, 3.17], "W1–W(s)": [3.25], "C6–Si(s)": [1.88]}, "own_bonds_Å": {"W1–C2": 2.0, "C2–O3": 1.16, "W1–C4": 2.0, "C4–O5": 1.16, "W1–C6": 2.61, "C6–O7": 1.18, "W1–C8": 1.99, "C8–O9": 1.16}, "bader_charge_e": -0.62, "bader_charges_e": {"W1": 1.05, "C2": 0.77, "O3": -1.1, "C4": 0.77, "O5": -1.11, "C6": 0.37, "O7": -1.06, "C8": 0.79, "O9": -1.11}, "work_function_eV": {"clean": 4.63, "with_it": 5.13}, "d_band_centre_of_the_bonded_atoms_when_clean_eV": -0.31, "largest_move_of_a_slab_atom_Å": 0.34, "wavenumbers_cm-1": "17 32 55 71 82 83 94 108 110 119 141 268 407 408 426 432 445 454 458 467 516 529 540 1815 1927 1941 1984", "structure_Å": "W1 0.00 0.00 0.99; C2 -1.35 -0.66 2.31; O3 -2.12 -1.04 3.09; C4 1.60 -0.08 2.20; O5 2.51 -0.06 2.92; C6 0.64 -2.40 1.78; O7 0.53 -2.81 2.88; C8 -0.23 1.70 2.00; O9 -0.36 2.65 2.64; Si(s) 0.10 -0.17 -1.72; W(s) -0.67 2.28 -1.22; Si(s) -1.53 -1.80 -0.48; Si(s) 1.74 1.48 -0.43; Si(s) 1.22 -2.77 0.03; Si(s) -2.37 0.79 -0.06"}}, "run_times": ["a search for a fragment's poses with the learned potential PET-MAD (93 atoms): 896 s on 16 vCPUs (AMD EPYC).", "a search for a step's saddles with the learned potential PET-MAD, 2 runs (93 atoms): 1,146 to 1,325 s each on 16 vCPUs (AMD EPYC, Intel Xeon).", "rev-vdW-DF2 search for a saddle and its ends in our DFT code, with the learned potential PET-MAD choosing the steps, 4 runs (93 atoms): 730 to 1,343 s each on 16 vCPUs (AMD EPYC, Intel Xeon).", "rev-vdW-DF2 relaxation of a slab in our DFT code (84 atoms): 26 s on 16 vCPUs (AMD EPYC).", "rev-vdW-DF2 single point on a slab in our DFT code, with a search for lower electronic states, 3 runs (84 to 93 atoms): 16 to 271 s each on 16 vCPUs (AMD EPYC).", "r²SCAN+rVV10 single point on a slab in our DFT code, with a search for lower electronic states, 2 runs (84 to 93 atoms): 82 to 112 s each on 16 vCPUs (AMD EPYC).", "optB88-vdW single point on a slab in our DFT code, with a search for lower electronic states, 2 runs (84 to 93 atoms): 29 to 64 s each on 16 vCPUs (AMD EPYC).", "RPBE single point on a slab in our DFT code, with a search for lower electronic states, 2 runs (84 to 93 atoms): 19 to 37 s each on 16 vCPUs (AMD EPYC).", "searches for saddles and their ends with a learned potential, and not DFT (93 atoms): 45 s on one shared H100.", "rev-vdW-DF2 force constants of an adsorbate by finite differences in our DFT code, 2 runs (93 atoms): 424 to 609 s each on 16 vCPUs (AMD EPYC)."]}